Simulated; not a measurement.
{"formula": "Pb2B2O5", "space_group": "P1", "property": "point defect", "of": {"defect": "interstitial B"}, "method": {"name": "r²SCAN supercell at one k-point, searched from several starting structures in PBEsol, corrected for its size, and set against HSE06's band edges", "program": "VASP 6.6.1, with our DFT code for the band edges and the permittivity, and pydefect 0.10.1 for the correction"}, "notes": ["Charges from +3 to +1 were calculated, in a supercell of 108 atoms whose images lie 11.7 Å apart. There, at one mean-value k-point, away from Γ, VASP relaxed six defect structures with PBEsol, and then, with r²SCAN, the best at each charge that the defect held. A relaxation stops, often at its first step in the second functional, once it is predicted to gain under 4 meV more in the first or 8 meV in the second, and that gain is counted. One that runs out of steps may have up to 50 meV left. The size correction (after Kumagai and Oba) uses a static permittivity of 10.8 to 16.0 by axis.", "The band edges are HSE06's, by our DFT code, 3.8 eV apart. Aligned by the mean electrostatic potential, HSE06's valence-band top lies 0.48 eV below r²SCAN's, and its conduction-band bottom 0.19 eV above r²SCAN's, whose gap is 3.09 eV with the supercell's settings. These values leave out spin–orbit coupling, which narrows the ground state's gap by 0.14 eV. Unless it is said below, a deep level stays put while those edges move, so its depth changes by that edge's shift.", "Only its likeliest places were calculated, so a lower one may have been missed. Only the nearest neighbours are listed, so longer bonds may be left out.", "The remaining notes are on the crystal's structure and ground state.", "The gap in r²SCAN is typically 20 to 30% too narrow, by our tests.", "With spin–orbit coupling a gap in r²SCAN is usually too narrow, so it needn't be nearer the real one than the gap without."], "caution": "Some of these results are doubtful; see the notes after them.", "values": {"stable_charges": null, "transition_levels": null, "formation_energy_with_fermi_level_at_valence_band_top_eV": null, "formation_energy_with_fermi_level_in_mid_gap_eV": null}, "structure": {"cell": {"a": 6.999, "b": 7.243, "c": 7.843, "alpha": 76.39, "beta": 76.63, "gamma": 73.66}, "sites": [["Pb", "1a", 0, 0, 0], ["Pb", "1a", 0.0168, 0.0841, 0.4871], ["Pb", "1a", 0.1926, 0.5564, 0.328], ["Pb", "1a", 0.566, 0.9541, 0.8559], ["Pb", "1a", 0.6642, 0.4707, 0.6621], ["Pb", "1a", 0.7514, 0.4872, 0.1711], ["B", "1a", 0.0431, 0.6396, 0.7983], ["B", "1a", 0.1895, 0.3099, 0.6991], ["B", "1a", 0.2023, 0.3453, 0.0069], ["B", "1a", 0.4906, 0.8596, 0.3942], ["B", "1a", 0.5234, 0.1634, 0.1583], ["B", "1a", 0.53, 0.1572, 0.4825], ["O", "1a", 0.0334, 0.2586, 0.0983], ["O", "1a", 0.0455, 0.1889, 0.7305], ["O", "1a", 0.0782, 0.5215, 0.6735], ["O", "1a", 0.117, 0.562, 0.9557], ["O", "1a", 0.305, 0.266, 0.8427], ["O", "1a", 0.3255, 0.2877, 0.5236], ["O", "1a", 0.3445, 0.3235, 0.1262], ["O", "1a", 0.4699, 0.9702, 0.2272], ["O", "1a", 0.4866, 0.6675, 0.4335], ["O", "1a", 0.5153, 0.9504, 0.5223], ["O", "1a", 0.614, 0.2102, 0.2933], ["O", "1a", 0.6627, 0.1712, 0.5965], ["O", "1a", 0.6709, 0.1463, 0.9938], ["O", "1a", 0.9023, 0.4318, 0.407], ["O", "1a", 0.9314, 0.8271, 0.7695]], "relaxed_in": "r²SCAN", "starting_structure": "a calculated one from the Materials Project"}, "ground_state": {"method": "r²SCAN", "program": "our DFT code", "energy_above_hull_meV_per_atom": 0, "magnetic_order": "none"}, "notes_on_the_results": {"notes": ["The defect's levels aren't settled, since at a charge of +1 a run didn't finish or didn't settle.", "The study goes on without counting those runs of the defect, so none of the numbers below is settled. As the Fermi level rises through the gap, the defect's charge goes from +3 to +2, then +1, then 0. (+3/+2) lies 2.12 eV above the valence-band top and 1.64 eV below the conduction-band bottom: its electron traps itself on a single Pb (one with 2 O neighbours). That comes from the closed shell's own orbital, counted from the band edge, which avoids the self-interaction that spreads such a carrier. This level moves with that edge, so HSE06's shift is no part of its depth. (+2/+1) isn't settled: at a charge of +1, a state that holds its electron may be missing. (+1/0) isn't settled: at a charge of +1, a state that holds its electron may be missing. It isn't known whether the defect can turn negative.", "At a charge of +3, it has 3 O at 1.30 to 1.46 Å, and one O atom has moved 1.4 Å towards it. At a charge of +2 the defect has the trapped electron. 52% of its orbital is on one Pb, with 9% on another Pb nearby. The first Pb's 2 bonds to O, of 2.16 to 2.27 Å, lengthen by 0.07 Å. The Pb moves 0.46 Å relative to those neighbours.", "Formation energy, not settled: 1.84 eV with the Fermi level in mid-gap (−3.80 eV at the valence-band top and 5.51 eV or less at the conduction-band bottom), under the conditions of growth that favour the defect most, with a chemical potential, counted from the element at 0 K, of −2.65 eV for B, in equilibrium with elemental Pb and solid PbB₄O₇ from the Materials Project. Under the conditions that favour it least, it costs 2.44 eV more. Where the energy is below zero, the defect would form until it had moved the Fermi level.", "At a charge of +2 the defect can capture a hole from the valence-band top, which frees 2.12 eV. Its luminescence isn't settled, since its levels aren't, so these numbers are only for information. The atoms then move, by 7.7 amu^½ Å in mass-weighted distance, and give 0.79 eV to phonons, so the emission peaks at 1.34 eV. Of that relaxation, 0.24 eV is the correction for the cell's size, mostly for the ions' polarisation beyond it. The motion and its forces are only those within the cell. By the forces that set off that motion, the phonons' mean energy is 46 meV, and so the Huang–Rhys factor is 17. That makes the band 0.45 eV wide at half its height in the cold, and 0.53 eV at 300 K. The two states' parabolas cross 0.57 eV up, which is the classical barrier to capture without light. Any error in HSE06's gap passes into these energies.", "At a charge of +1 at least one starting structure didn't settle, or rearranged the whole cell, and is left out.", "These further numbers aren't settled. By r²SCAN's own states, at +3, +2 and +1, without the trapped one, (+2/+1) lies 0.05 eV below the conduction-band bottom."], "on_the_method": {"known_error": "This sort of defect wasn't checked systematically, but donors' levels deeper than 0.1 eV were 0.4 eV from measured ones on average, and anion vacancies' 0.6 eV; formation energies were 0.5 eV off for Schottky and Frenkel pairs, nearly all in halides, and a like calculation of neutral oxygen vacancies was 0.8 eV off."}}, "run_times": {"this_property": ["Our DFT code, r²SCAN single point (27 atoms, 36 k-points): 12 s on 16 vCPUs (AMD EPYC).", "Our DFT code, HSE06 single point with band energies (27 atoms, 18 k-points, bands at 4 k-points): 3.3 min on 16 vCPUs (AMD EPYC).", "Our DFT code, r²SCAN single point with band energies (27 atoms, 60 k-points, bands at 4 k-points): 17 s on 16 vCPUs (AMD EPYC).", "Our DFT code, r²SCAN DFPT Γ-point phonons, permittivity and Born charges with their ground state (27 atoms, 36 k-points, further k-points of its own for the field's response): 1.8 min on 16 vCPUs (AMD EPYC).", "pydefect, finite-size charge corrections, 17 runs: 2 to 12 s each on 4 vCPUs, summing to 70 s.", "Its runs, timed or not, include those on the perfect crystal, and any on an element, but not those behind its hull of competing phases."]}}